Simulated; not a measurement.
{"title": "On α-PdCl₂(110), one Pd atom takes 1 CF₃COO in exchange for the surface's halide", "sort": "ligand exchange", "process": "A model of a step in thermal atomic layer etching. Materials and reagents are varied systematically, so this pair needn't be a known or workable etch.", "surface": "α-PdCl₂(110). The reacting atom is one of the top Pd atoms, chosen for its low coordination. It starts with 4 Cl as neighbours, of which no Cl is terminal.", "notation": "Each energy is that of its equation's right side less the left, so it's negative where energy is released. What isn't in square brackets is a gas.", "series": [{"series": "On chlorides, heavier halides and chlorinated surfaces, a metal atom takes 1 CF₃COO in exchange for the surface's halide", "what_changes": "the surface", "here": "α-PdCl₂(110)"}, {"series": "On α-PdCl₂(110), one Pd atom takes 1 of an anionic ligand in exchange for the surface's halide", "what_changes": "the ligand", "here": "CF₃COO"}, {"series": "On α-PdCl₂(110), one Pd atom takes one CF₃COO after another", "what_changes": "their number", "here": 1}], "method": {"slab": "The slab was cut from the crystal, at r²SCAN+rVV10's lattice, as a stoichiometric and nonpolar one whose ending the learned potential PET-MAD chose. Both its sides were relaxed in r²SCAN+rVV10 before its lowest atoms were held. For this record DFT relaxed all but the 20 held atoms of the slab's 72 (Pd₂₄Cl₄₈), in a periodic cell of 13.30 by 13.30 Å at 61° (1.55 nm²) that is 30 Å high.", "dft": "Plane-wave PAW DFT in our DFT code, with a cutoff of 570 eV (around which the plane waves fade out), a 2×2 mesh of k-points shifted from Γ by 0.5 and 0.5 of a step, Gaussian smearing of 0.02 eV and a dipole correction. Each gas is one molecule in a box, at the same cutoff. Structures were converged on r²SCAN+rVV10's own forces, to 0.03 eV/Å unless a doubt says otherwise, by our optimiser, in which a learned potential only chooses the next point. Each energy is then a single point with a search for lower electronic states, magnetic ones included. The values in HSE06-D3(BJ), rev-vdW-DF2 and RPBE are such single points on r²SCAN+rVV10's structures, and not those methods' own minima or saddles. RPBE has no dispersion term, so can put a state that dispersion binds, as it does a large adsorbed molecule, far too high.", "search": "Each changed surface was searched with the potential PET-MAD-S 1.6, learned from r²SCAN without spin, with D3(BJ) added, in 144 to 624 relaxations from random starts, short hot dynamics, ligands placed anew and hops of anions. Only forms in which every ligand is whole and bonded to the reacting atom, and no other metal atom has moved by over 1.6 Å, were counted. Those counts include a deeper search, from new starts and with more moves of anions, for the surface without its Pd atom and 2 Cl. The vacancy was also searched without the limit on moves. Molecules' shapes and spins were searched with the learned potential OrbMol-v2. DFT relaxed the lowest one or few of each, and its own lowest is given. A lower form may exist.", "crystal": "The bulk crystal is PdCl₂ in the space group Pnnm, relaxed in r²SCAN+rVV10, with a 6×2×6 mesh of k-points."}, "known_errors": ["This sort missed our check against the temperatures at which chlorosilanes and TiCl₄ begin to etch fluoride powders, which tests only an order. Over 17 cases, the energy of an atom's whole removal from one flat face in r²SCAN+rVV10 put 28 of 38 like pairs (74%) in the measured order, where the mark was 75% and chance gives 50%. Those cases rest on seven slabs, and no other ligand or sort of surface was tested.", "A search with twice the effort and another seed led DFT to a form of one of the changed surfaces over 0.1 eV lower in 11 of 46 repeated cases (by up to 1.33 eV). Those repeats were made without any deeper search. On halides, slabs with 1.5 to 2.1 times the atoms changed 12 cases' energies by 0.076 eV on average (2.1% of their mean size), and by at most 0.22. VASP, on the same structures and where it found the same total moments, changed 26 cases' energies by 0.035 eV on average (1.3% of their mean size), and by at most 0.18. A finer k-mesh changed 24 cases' energies by 0.007 eV on average (0.2% of their mean size), and by at most 0.08.", "With two or more ligands on the atom, one search alone can miss a far lower form. ", "Molecules and crystals passed our check of the changes between like cases, against measured or tabulated enthalpies, which include the vibrations that these energies lack. r²SCAN+rVV10's mean errors, with their shares of the enthalpies' mean size, were 0.17 eV (5%) for 19 sublimations of halides, 0.10 eV (9%) for 13 gaseous dimers and adducts, 0.31 eV (33%) for 9 gas reactions that each exchange two to four F for Cl (half of it from InF₃ alone) and 0.33 eV (35%) for 4 reactions that form gaseous acetylacetonates. In the first two groups its values mostly lie above the enthalpies. On r²SCAN+rVV10's structures the four shares were 4, 8, 50 and 52% in HSE06-D3(BJ); 11, 10, 39 and 46% in rev-vdW-DF2; 43, 42, 41 and 53% in RPBE; 4, 5, 35 and 24% in ωB97M-V.", "Energies are electronic ones, extrapolated to no smearing, with no zero-point, thermal or entropy terms and no spin–orbit coupling. They hold for this slab and coverage, and the slab's size wasn't varied for this case.", "These are differences between minima. No barrier was calculated, nor any decomposition of the ligands, and each gas is the one written molecule, though some would condense or form larger ones."], "values": [{"quantity": "energy to take up the last ligand from its acid", "definition": "[the starting surface] + CF₃COOH → [the surface with 1 CF₃COO on its Pd atom and 1 Cl fewer] + HCl", "eV": {"r²SCAN+rVV10": 0.65, "HSE06-D3(BJ)": 0.87, "rev-vdW-DF2": 0.6, "RPBE": 0.59}, "agreement": "The 3 methods with dispersion agree on the sign, and span 0.27 eV, or 42% of r²SCAN+rVV10's value. RPBE, without dispersion, has the same sign as r²SCAN+rVV10."}, {"quantity": "energy for the atom to leave with its ligands", "definition": "[the surface with 1 CF₃COO on its Pd atom and 1 Cl fewer] → [the surface without its Pd atom and 2 Cl] + PdCl(CF₃COO)", "eV": {"r²SCAN+rVV10": 4.77, "HSE06-D3(BJ)": 4.94, "rev-vdW-DF2": 4.15, "RPBE": 2.04}, "agreement": "The 3 methods with dispersion agree on the sign, and span 0.79 eV, or 17% of r²SCAN+rVV10's value. RPBE, without dispersion, has the same sign as r²SCAN+rVV10."}, {"quantity": "energy for the atom to leave as its plain halide", "definition": "[the starting surface] → [the surface without its Pd atom and 2 Cl] + PdCl₂", "eV": {"r²SCAN+rVV10": 5.25, "HSE06-D3(BJ)": 5.58, "rev-vdW-DF2": 4.62, "RPBE": 2.37}, "agreement": "The 3 methods with dispersion agree on the sign, and span 0.96 eV, or 18% of r²SCAN+rVV10's value. RPBE, without dispersion, has the same sign as r²SCAN+rVV10."}, {"quantity": "energy of the whole removal from this site", "definition": "[the starting surface] + CF₃COOH → [the surface without its Pd atom and 2 Cl] + PdCl(CF₃COO) + HCl", "eV": {"r²SCAN+rVV10": 5.42, "HSE06-D3(BJ)": 5.81, "rev-vdW-DF2": 4.76, "RPBE": 2.62}, "agreement": "The 3 methods with dispersion agree on the sign, and span 1.05 eV, or 19% of r²SCAN+rVV10's value. RPBE, without dispersion, has the same sign as r²SCAN+rVV10."}, {"quantity": "energy of the vacancy's healing", "definition": "[the surface without its Pd atom and 2 Cl] → [the surface without its Pd atom and 2 Cl, with its other metal atoms free to change sites]", "eV": {"r²SCAN+rVV10": -1.26, "HSE06-D3(BJ)": -1.17, "rev-vdW-DF2": -1.23, "RPBE": -1.37}, "agreement": "The 3 methods with dispersion agree on the sign, and span 0.09 eV, or 7% of r²SCAN+rVV10's value. RPBE, without dispersion, has the same sign as r²SCAN+rVV10."}, {"quantity": "energy of the whole removal from the bulk crystal", "definition": "[one Pd atom's share of the bulk crystal] + CF₃COOH → PdCl(CF₃COO) + HCl", "eV": {"r²SCAN+rVV10": 3.12, "HSE06-D3(BJ)": 3.27, "rev-vdW-DF2": 2.82, "RPBE": 1.73}, "agreement": "The 3 methods with dispersion agree on the sign, and span 0.45 eV, or 14% of r²SCAN+rVV10's value. RPBE, without dispersion, has the same sign as r²SCAN+rVV10."}], "notes": ["For PdCl₂, a form whose total moment is 2 μB smaller lies only 0.21 eV higher in r²SCAN+rVV10. The other methods didn't calculate it.", "The energies of leaving and removal are to the vacancy at the atom's own site. Adding the energy of healing gives them once its neighbours have moved."], "states": {"about": "All of these are r²SCAN+rVV10's, unless a key names another method. An atom's number is its place in the cell, and a bonded neighbour is any atom within about 1.3 times the sum of the covalent radii. Atoms' moments are Hirshfeld's. A slab's gap and edges are those of the whole thin slab at its k-points, surface states and underside included, so they aren't the material's own. Those points omit Γ, so they can overstate even the slab's gap, and serve only to compare states. Where a molecule has no bound empty level, its LUMO is a state of its box. The dipole is the whole cell's, and is positive where its positive end is on top. Numbers differ from state to state. Positions are those of the reacting atom, its ligands and their bonded neighbours, or of the atoms around a vacancy, with the vacuum along +z.", "each": [{"state": "the starting surface", "formula": "Pd₂₄Cl₄₈", "bonded_neighbours_Å": {"Pd15": "Cl58 2.31, Cl59 2.31, Cl60 2.31, Cl69 2.31"}, "bonds_that_tie_it_to_the_surface_Å": {"Pd15": [2.31, 2.31, 2.31, 2.31]}, "bader_charges_e": {"Pd15": 0.69}, "gap_eV": {"r²SCAN+rVV10": 1.17, "HSE06-D3(BJ)": 2.55}, "band_edges_from_the_vacuum_eV": {"r²SCAN+rVV10": {"highest_filled": -6.67, "lowest_empty": -5.5}, "HSE06-D3(BJ)": {"highest_filled": -7.51, "lowest_empty": -4.96}}, "dipole_e_Å": 0.0, "positions_Å": "Pd15 13.48 4.01 14.07; Cl58 12.97 1.76 14.23; Cl59 11.26 4.66 14.22; Cl60 13.98 6.27 14.00; Cl69 15.70 3.36 14.00"}, {"state": "the surface with 1 CF₃COO on its Pd atom and 1 Cl fewer", "formula": "Pd₂₄C₂O₂Cl₄₇F₃", "other_starts_relaxed_by_dft_lie_higher_by_eV": [0.12, 0.28, 0.28], "bonded_neighbours_Å": {"Pd15": "O72 2.01, Cl60 2.31, Cl58 2.31, Cl59 2.32"}, "bonds_that_tie_it_to_the_surface_Å": {"Pd15": [2.31, 2.31, 2.32]}, "ligands'_bonds_to_metal_atoms_Å": ["CF₃COO: O72–Pd15 2.01, O78–Pd22 2.01"], "rise_from_its_starting_place_Å": 0.56, "bader_charges_e": {"Pd15": 0.78, "O72": -1.14, "O78": -1.14, "sum over the ligands": -0.54}, "gap_eV": {"r²SCAN+rVV10": 1.17, "HSE06-D3(BJ)": 2.56}, "band_edges_from_the_vacuum_eV": {"r²SCAN+rVV10": {"highest_filled": -6.7, "lowest_empty": -5.53}, "HSE06-D3(BJ)": {"highest_filled": -7.57, "lowest_empty": -5.01}}, "dipole_e_Å": -0.03, "positions_Å": "Pd15 13.64 4.24 14.63; Pd22 15.47 1.11 14.66; Cl58 13.41 2.02 15.22; Cl59 11.44 4.55 13.95; Cl60 13.95 6.39 13.85; O72 15.42 4.50 15.53; C73 16.31 3.72 15.89; C74 17.31 4.31 16.92; F75 18.52 3.77 16.81; F76 17.41 5.63 16.80; F77 16.84 4.04 18.15; O78 16.54 2.52 15.61"}, {"state": "CF₃COOH", "formula": "C₂HO₂F₃", "bonded_neighbours_Å": {"H1": "O2 0.97"}, "bader_charges_e": {"H1": 0.61, "O8": -1.18}}, {"state": "HCl", "formula": "HCl", "bonded_neighbours_Å": {"H1": "Cl2 1.28"}, "bader_charges_e": {"H1": 0.29, "Cl2": -0.29}}, {"state": "the surface without its Pd atom and 2 Cl", "formula": "Pd₂₃Cl₄₆", "other_starts_relaxed_by_dft_lie_higher_by_eV": [0.06, 0.14, 0.23, 0.41], "bonded_neighbours_Å": {"Cl57": "Pd16 2.24", "Cl66": "Pd21 2.24", "Pd16": "Cl57 2.24, Cl60 2.31, Cl59 2.38, Cl41 2.42", "Pd21": "Cl66 2.24, Cl65 2.31, Cl62 2.38, Cl40 2.42"}, "gap_eV": {"r²SCAN+rVV10": 0.56, "HSE06-D3(BJ)": 1.68}, "dipole_e_Å": -0.51, "positions_Å": "Pd16 12.09 7.14 13.87; Pd21 15.55 1.28 13.87; Cl57 14.22 6.67 14.40; Cl66 16.16 3.37 14.40"}, {"state": "PdCl(CF₃COO)", "formula": "PdC₂O₂ClF₃", "other_starts_relaxed_by_dft_lie_higher_by_eV": [0.0], "bonded_neighbours_Å": {"Pd1": "O3 2.01, O9 2.10, Cl2 2.19, C4 2.38"}, "bader_charges_e": {"Pd1": 0.82, "Cl2": -0.4, "O3": -1.02, "O9": -1.1}, "homo_lumo_gap_eV": {"r²SCAN+rVV10": 1.12, "HSE06-D3(BJ)": 2.53}, "positions_Å": "Pd1 10.23 7.39 7.98; Cl2 10.78 7.29 5.86; O3 8.26 7.69 8.21; C4 8.40 7.68 9.48; C5 7.16 7.86 10.36; F6 7.51 7.93 11.64; F7 6.50 8.97 10.02; F8 6.34 6.81 10.20; O9 9.54 7.53 9.96"}, {"state": "PdCl₂", "formula": "PdCl₂", "other_starts_relaxed_by_dft_lie_higher_by_eV": [0.21], "bonded_neighbours_Å": {"Pd1": "Cl2 2.18, Cl3 2.18"}, "bader_charges_e": {"Pd1": 0.68, "Cl3": -0.34}, "moments_muB": {"molecule": 2.0, "Pd1": 1.11, "Cl2": 0.44, "Cl3": 0.44}}, {"state": "the surface without its Pd atom and 2 Cl, with its other metal atoms free to change sites", "formula": "Pd₂₃Cl₄₆", "other_starts_relaxed_by_dft_lie_higher_by_eV": [0.2], "bonded_neighbours_Å": {"Pd7": "Cl54 2.34, Cl42 2.34, Cl66 2.35, Cl57 2.35", "Cl66": "Pd21 2.31, Pd7 2.35", "Cl57": "Pd16 2.31, Pd7 2.35", "Pd21": "Cl66 2.31, Cl40 2.32, Cl62 2.32, Cl65 2.35", "Pd16": "Cl57 2.31, Cl41 2.32, Cl59 2.32, Cl60 2.35"}, "gap_eV": {"r²SCAN+rVV10": 1.15, "HSE06-D3(BJ)": 2.52}, "dipole_e_Å": -0.06}]}, "run_times": ["r²SCAN+rVV10 relaxation in our DFT code, with the learned potential PET-MAD choosing the steps, 12 runs (69 to 78 atoms): 73 to 287 s each on 16 vCPUs (AMD EPYC, Intel Xeon 6975P-C).", "r²SCAN+rVV10 single point in our DFT code, with a search for lower electronic states, 12 runs (69 to 78 atoms): 281 to 1,092 s each on 16 vCPUs (AMD EPYC, AMD EPYC 9755, Intel Xeon).", "search for low forms with the learned potential PET-MAD and D3(BJ), 5 runs (69 to 78 atoms): 975 to 2,567 s each on 16 vCPUs (AMD EPYC, Intel Xeon).", "search for low forms with the learned potential PET-MAD and D3(BJ) (72 atoms): 935 s on 32 vCPUs (AMD EPYC).", "rev-vdW-DF2 single point in our DFT code, with a search for lower electronic states, 4 runs (69 to 78 atoms): 170 to 395 s each on 16 vCPUs (AMD EPYC, Intel Xeon).", "RPBE single point in our DFT code, with a search for lower electronic states, 4 runs (69 to 78 atoms): 154 to 226 s each on 16 vCPUs (AMD EPYC).", "HSE06-D3(BJ) single point in our DFT code, with a search for lower electronic states, 2 runs (69 to 72 atoms): 30 to 31 s each on one H200.", "HSE06-D3(BJ) single point in our DFT code, with a search for lower electronic states, 2 runs (69 to 78 atoms): 36 to 82 s each on one H100.", "search for a molecule's low forms with the learned potential OrbMol-v2, 4 runs (2 to 9 atoms): 9 to 25 s each on 8 vCPUs (AMD EPYC, Intel Xeon).", "r²SCAN+rVV10 relaxation of a molecule in our DFT code, with the learned potential OrbMol-v2 choosing the steps, 6 runs (2 to 9 atoms): 13 to 512 s each on 16 vCPUs (AMD EPYC).", "r²SCAN+rVV10 single point of a molecule in our DFT code, with a search for lower electronic states, 5 runs (2 to 9 atoms): 37 to 181 s each on 8 vCPUs (AMD EPYC, AMD EPYC 9755).", "rev-vdW-DF2 single point of a molecule in our DFT code, with a search for lower electronic states, 3 runs (2 to 8 atoms): 21 to 48 s each on 8 vCPUs (AMD EPYC).", "RPBE single point of a molecule in our DFT code, with a search for lower electronic states, 3 runs (2 to 8 atoms): 9 to 41 s each on 8 vCPUs (AMD EPYC).", "HSE06-D3(BJ) single point of a molecule in our DFT code, with a search for lower electronic states, 2 runs (3 to 8 atoms): 15 to 18 s each on one H200.", "ωB97M-V single point of a molecule in our DFT code, with a search for lower electronic states, 2 runs (3 to 8 atoms): 19 to 37 s each on one H200.", "HSE06-D3(BJ) single point of a molecule in our DFT code, with a search for lower electronic states (2 atoms): 17 s on 8 vCPUs (AMD EPYC).", "ωB97M-V single point of a molecule in our DFT code, with a search for lower electronic states (2 atoms): 60 s on 8 vCPUs (AMD EPYC).", "r²SCAN+rVV10 single point of a molecule in our DFT code, with a search for lower electronic states (9 atoms): 79 s on 16 vCPUs (AMD EPYC).", "rev-vdW-DF2 single point of a molecule in our DFT code, with a search for lower electronic states (9 atoms): 39 s on 16 vCPUs (AMD EPYC).", "RPBE single point of a molecule in our DFT code, with a search for lower electronic states (9 atoms): 27 s on 16 vCPUs (AMD EPYC).", "HSE06-D3(BJ) single point of a molecule in our DFT code, with a search for lower electronic states (9 atoms): 18 s on one H100.", "ωB97M-V single point of a molecule in our DFT code, with a search for lower electronic states (9 atoms): 36 s on one H100.", "r²SCAN+rVV10 single point of the bulk crystal in our DFT code, with a search for lower electronic states (6 atoms): 10 s on 16 vCPUs (AMD EPYC).", "rev-vdW-DF2 single point of the bulk crystal in our DFT code, with a search for lower electronic states (6 atoms): 7 s on 16 vCPUs (AMD EPYC).", "RPBE single point of the bulk crystal in our DFT code, with a search for lower electronic states (6 atoms): 5 s on 16 vCPUs (AMD EPYC).", "HSE06-D3(BJ) single point of the bulk crystal in our DFT code, with a search for lower electronic states (6 atoms): 12 s on one H200."]}